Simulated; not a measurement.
{"formula": "Rb3Au7", "space_group": "Cmmm", "property": "orbital make-up of the electronic states", "method": {"name": "r²SCAN, with Löwdin's projections of the states", "program": "our DFT code", "known_error": "In our tests on 61 crystals, our DFT code and VASP agreed within 0.05 eV on a centre and 1 point on a share nine times in ten, but another choice of orbitals often changes a share by 10 to 60% of itself, and typically moves a centre by 0.1 eV, or by 0.3 for an early metal's d and 0.7 for a metal's p."}, "notes": ["Our DFT code projects the states on free atoms' orbitals, made orthogonal by Löwdin's method, and our own script averages over energy, so counts and shares are approximate.", "A shell's centre is the mean energy of the middle 80% of its filled states, over all its element's atoms, and its marks are the means around their 10% and 90% points. Its count includes its share of the bonds, so a formally empty shell has one too.", "Energies are from the Fermi level, and states are counted down to −12 eV, or −17 for Rb 4p. A shell may have gaps between its marks, so its centre is a mean and needn't be a level. Weight in a distant band can pull a mark far out, and the centre too.", "Densities of states are of both spins, and are converged to about 5%, except beside narrow peaks and in dips. Those at the Fermi level are averaged over about 0.1 eV, so beside a steep edge they take in its tail.", "The empty d shell of Rb isn't projected on, though those of Ca, Sr and Ba are. So the other atoms' figures take in part of that weight, and can read up to about a fifth higher than they would beside one of those three.", "These states are calculated without spin–orbit coupling, which would split Au 5d and Rb 4p."], "caution": "Some of these results are doubtful; see the notes after them.", "values": {"filled_shells": {"Rb 4p": {"electrons_per_atom": 6.0, "centre_eV": -12.4, "lower_mark_eV": -12.8, "upper_mark_eV": -12.1}, "Au 5d": {"electrons_per_atom": 9.8, "centre_eV": -4.19, "lower_mark_eV": -5.8, "upper_mark_eV": -2.7}}, "states_at_the_fermi_level_per_eV_per_atom": 0.21, "mean_states_per_eV_per_atom_in_ranges_from_the_fermi_level": {"−1.5 to 0 eV": 0.17, "−0.3 to 0 eV": 0.19, "0 to 0.3 eV": 0.23, "0 to 1.5 eV": 0.31}, "shares_at_the_fermi_level_percent": {"Au 5d": 18, "the rest": 82}, "states_at_the_fermi_level_per_eV_per_atom_of_its_element": {"Au 5d": 0.056}}, "structure": {"cell": {"a": 5.613, "b": 13.428, "c": 7.308}, "sites": [["Rb", "2a", 0, 0, 0], ["Rb", "4j", 0, 0.1631, 0.5], ["Au", "2c", 0.5, 0, 0.5], ["Au", "4e", 0.25, 0.25, 0], ["Au", "8n", 0, 0.3919, 0.1966]], "relaxed_in": "r²SCAN", "starting_structure": "a measured one from the Crystallography Open Database"}, "ground_state": {"method": "r²SCAN", "program": "our DFT code", "energy_above_hull_meV_per_atom": 0, "magnetic_order": "none"}, "notes_on_the_results": {"notes": ["Within 1.5 eV of the Fermi level the density of states, per eV and atom and averaged over about 0.1 eV, is highest (0.39) at +1.25 eV. Within 1.5 eV of the Fermi level it is lowest (0.093) at −1.10 eV.", "The rest of the states lies in shells that aren't named, such as most elements' outer s, or in no orbital, as between the atoms. At the Fermi level it is so large that the named shells are a poor description. Most metals' empty p shells aren't projected on, so their neighbours' counts and shares take in part of that weight."]}, "run_times": {"this_property": ["Our DFT code, r²SCAN single point with density of states (10 atoms, 245 k-points, 1,521-point k-mesh for the density of states): 36 s on 16 vCPUs (AMD EPYC)."]}}